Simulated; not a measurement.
{"formula": "Ca2ScRh4As3", "space_group": "P-4m2", "property": "surface energy and work function", "of": {"face": "(1 0 0)", "terminations": ["CaRh2As2, with CaScRh2As at 2.03 Å beneath it as cut", "CaScRh2As, with CaRh2As2 at 2.03 Å beneath it as cut"]}, "method": {"name": "r²SCAN on a slab", "program": "dft", "known_error": "In our r²SCAN tests, work functions were 0.2 eV too low on average and up to 0.7 (37 faces of 16 crystals), and five elements' mean surface energies within 21% of measurement; compounds' are untested."}, "notes": ["The surface stress is rough: in our test on one face of a metal, it went from 0.8 to 1.9 N/m with the mesh and the thickness.", "The cut breaks 11.2 Ca–As (3.09 to 3.54 Å), 6.7 Rh–As (2.49 to 2.61 Å), 4.5 Rh–Rh (2.87 Å), 4.5 Sc–As (2.87 Å) and 2.2 Sc–Rh (2.61 Å) bonds per nm², for the two new faces together.", "The slab's two sides differ, so its energy and stress are their means, and any pair of numbers is in the order of the terminations.", "The slab is bare and stoichiometric. A learned potential (PET-OMat) chose its cut and starting positions, from which r²SCAN relaxed it, with its middle held. A reconstruction may have been missed, and no other thickness was tried."], "structure": {"cell": {"a": 4.063, "c": 10.961}, "sites": [["Ca", "2g", 0, 0.5, 0.2643], ["Sc", "1a", 0, 0, 0], ["Rh", "1c", 0.5, 0.5, 0.5], ["Rh", "1d", 0, 0, 0.5], ["Rh", "2g", 0, 0.5, 0.8501], ["As", "1b", 0.5, 0.5, 0], ["As", "2g", 0, 0.5, 0.6309]], "relaxed_in": "r²SCAN", "starting_structure": "a calculated one from the Alexandria database", "slab": {"atoms": 30, "thickness_A": 12.2, "surface_cell": {"a": 4.06, "b": 10.96, "gamma": 90.0}}}, "values": {"mean_surface_energy_J_per_m2": 1.2, "work_function_eV": [3.72, 3.4], "mean_tensile_surface_stress_averaged_over_directions_N_per_m": 0.3, "outer_atoms_move_out_from_slab_middle_A": [{"Ca": 0.06, "Rh": {"least": -0.24, "greatest": 0.06}, "As": 0.04}, {"Ca": -0.03, "Sc": -0.2, "Rh": {"least": -0.74, "greatest": -0.17}, "As": 0.2}]}, "ground_state": {"method": "r²SCAN", "program": "dft", "energy_above_hull_meV_per_atom": 39, "magnetic_order": "none"}, "run_times": {"this_property": ["The learned potential PET-OMat, first guess at the structure, which DFT may not use (10 atoms): 11 s on 4 vCPUs (AMD EPYC).", "The learned potential PET-OMat, screening and relaxations of candidate slabs, 3 runs (at most 112 atoms): from 30 s (1 face) to 4.4 min (13 faces) on 16 vCPUs (AMD EPYC), summing to 5.5 min.", "r²SCAN relaxation in a fixed cell, 4 runs (cell with vacuum): from 19 s (10 atoms, 81 k-points, 4 steps) to 1.8 min (50 atoms, 21 k-points, 5 steps) on 16 vCPUs, summing to 3.7 min.", "r²SCAN single point, 7 runs: from 16 s (10 atoms, 1,176 k-points) to 2.6 min (20 atoms, 588 k-points) on 16 vCPUs, summing to 8.7 min.", "r²SCAN single point (10 atoms, 196 k-points, cell with vacuum): 80 s on 4 vCPUs (Intel Xeon).", "Together these used 4.9 vCPU-hours.", "These runs were for 4 cuts of its faces together."]}}